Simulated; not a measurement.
{"formula": "La2PS", "space_group": "P4/mmm", "property": "electric field gradients and quadrupole couplings", "method": {"name": "r²SCAN+rVV10", "program": "dft", "known_error": "In our tests on 74 crystals, 83 quadrupole couplings of various elements lay typically 10% from the measured ones, and within 25% four times in five, though small ones can be far off."}, "notes": ["The gradients are for atoms at rest. Vzz is the tensor's principal value of largest size. A coupling is the size of eQVzz/h, for the isotope's tabulated quadrupole moment Q (Stone, IAEA, INDC(NDS)-0833, 2021). A site's number counts its element's sites in the structure's order."], "caution": "Some of these results are doubtful; see the notes after them.", "structure": {"cell": {"a": 4.214, "c": 5.945}, "sites": [["La", "1a", 0, 0, 0], ["La", "1d", 0.5, 0.5, 0.5], ["P", "1b", 0, 0, 0.5], ["S", "1c", 0.5, 0.5, 0]], "relaxed_in": "r²SCAN+rVV10", "starting_structure": "a calculated one from the Alexandria database"}, "values": {"sites": {"La1": {"Vzz_1e21_V_per_m2": -9.3, "asymmetry": 0.0, "Vzz_axis": "along c (towards a neighbouring P)", "isotope": "139La", "quadrupole_coupling_size_MHz": 46.3, "highest_NQR_line_MHz": 9.93}, "La2": {"Vzz_1e21_V_per_m2": 8.51, "asymmetry": 0.0, "Vzz_axis": "along c (towards a neighbouring S)", "isotope": "139La", "quadrupole_coupling_size_MHz": 42.4, "highest_NQR_line_MHz": 9.09}, "P": {"Vzz_1e21_V_per_m2": 0.32, "asymmetry": 0.0}, "S": {"Vzz_1e21_V_per_m2": -0.75, "asymmetry": 0.0, "isotope": "33S", "quadrupole_coupling_size_MHz": 1.26, "highest_NQR_line_MHz": 0.631}}}, "ground_state": {"method": "r²SCAN+rVV10", "program": "dft", "energy_above_hull_meV_per_atom": 1, "magnetic_order": "none"}, "notes_on_the_results": {"notes": ["At P and S, a coarser mesh of k-points may change the gradient by up to a quarter, or by 0.04 × 10²¹ V/m² where it is small."]}, "run_times": {"this_property": ["r²SCAN+rVV10 single point with electric field gradients, 2 runs (4 atoms): 7 s (3,600 k-points) and 13 s (9,386 k-points) on 16 vCPUs (AMD EPYC)."]}}